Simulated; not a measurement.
{"formula": "Mg2InPN4", "space_group": "Pmn2_1", "property": "spin–orbit splittings at the band edges", "method": {"name": "r²SCAN with spin–orbit coupling", "program": "dft", "known_error": "In our tests on 11 semiconductors with no atom heavier than tellurium, r²SCAN's split-off energies were typically 5% under the measured ones (in Carrier and Wei, arXiv:cond-mat/0403409), while its gaps are usually too narrow, and its spin splittings have had only one test against measurement (Sakano et al., arXiv:1205.3005)."}, "notes": ["The bands, and so the gap, were made self-consistent with spin–orbit coupling, with no atom moved.", "The remaining notes are on the crystal's structure and ground state.", "The gap in r²SCAN is typically 20 to 30% too narrow, by our tests."], "values": {"r²SCAN_gap_without_the_coupling_eV": 2.36, "r²SCAN_gap_with_the_coupling_eV": 2.36, "valence_top_at": "Γ", "conduction_bottom_at": "Γ", "valence_spin_splitting_meV": 0, "valence_spin_splitting_coefficient_α_eV_Å": "under 0.05", "conduction_spin_splitting_meV": 0, "conduction_spin_splitting_coefficient_α_eV_Å": "under 0.05"}, "structure": {"cell": {"a": 6.433, "b": 5.662, "c": 5.231}, "sites": [["Mg", "4b", 0.2473, 0.169, 0], ["In", "2a", 0, 0.352, 0.4983], ["P", "2a", 0, 0.676, 0.9925], ["N", "2a", 0, 0.3938, 0.0828], ["N", "2a", 0, 0.6897, 0.6776], ["N", "4b", 0.2077, 0.8188, 0.1046]], "relaxed_in": "r²SCAN", "starting_structure": "a calculated one from the Alexandria database"}, "ground_state": {"method": "r²SCAN", "program": "dft", "energy_above_hull_meV_per_atom": 8, "magnetic_order": "none"}, "notes_on_the_results": {"notes": ["Without the coupling, neither edge is a threefold level that lies clear of the other bands, so no split-off energy is given.", "Spins at the valence edge: the band's two branches lie within 1 meV of each other. Near Γ they have no splitting that is linear in k, or one with a coefficient under 0.05 eV Å.", "Spins at the conduction edge: the band's two branches lie within 1 meV of each other. Near Γ they have no splitting that is linear in k, or one with a coefficient under 0.05 eV Å."]}, "run_times": {"this_property": ["r²SCAN+SOC single point with band energies (16 atoms, 48 k-points, with a search for the band edges over many further k-points): 2.4 min on 16 vCPUs (AMD EPYC)."]}}